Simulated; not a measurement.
{"defect": "a vacancy of O", "place": "5.1 Å into the amorphous SiO₂ from interface 1, Si(110) under SiO₂", "stack": "SiO₂ on Si(110)", "series": ["the O vacancy in a stack of SiO₂ on Si(110), by its depth at interface 1, Si(110) under SiO₂"], "model": "The clean cell has 231 atoms and is 10.9 × 11.5 Å in the plane. It repeats 19 Å of Si and 12 Å of amorphous SiO₂, with no vacuum. In the plane the Si has r²SCAN's lattice constant (a = 5.444 Å). The film is one small, fully bonded network of about 2.3 g/cm³, which stands in for the glass. The channel's atoms with one, two and three bonds to O number 10, 1 and 0 at interface 1, and 10, 0 and 0 at interface 2. The cell is one of 48 networks that were annealed by switching bonds under a model of springs, with six H atoms on chosen sorts of site. The learned potential PET-MAD relaxed the lowest, and r²SCAN chose among eight for a low energy, a clean gap, a small field in the channel and a usual density. The cell was aged until 47 anneals and pushes with PET-MAD proposed nothing that r²SCAN put 0.01 eV lower. r²SCAN then relaxed its atoms and its period. A real interface has many local structures, and this is only one.", "method": "Plane-wave PAW DFT in our DFT code, with waves that fade out about a cutoff of 510 eV and end at 561, the one k-point (¼, ¼, ¼) and 0.01 eV of Gaussian smearing. The meta-GGA r²SCAN and the screened hybrid HSE06 each relaxed all the atoms, at a fixed lattice. The learned potential PET-MAD, which knows no charge, relaxed 48 starts near this site and proposed 11 forms. Rough neutral single points, and then the relaxed states' orbitals, suggested which charges could be stable with the Fermi level between about -1.6 and 2.7 eV on HSE06's scale below. No charge past ±4 was tried, nor past ±2 in a cell that differs from the clean one only by an O atom or an added H. r²SCAN relaxed the likeliest forms, and some that were built by rule, with the charge +2 or 0. In each charge that it held, it also relaxed any new form among the lowest two that another learned potential found from those forms and 32 or more distortions. That search had two rounds, whose starts and forms are counted together, repeats included. The second had more and other distortions, and handed up to twice as many forms to r²SCAN. HSE06 relaxed the lowest of them and further starts, with the charge 0. Each charge's lowest state was then solved again, in every functional, with a free spin and a search for lower electronic states. A charge counts only if it stays at the defect. Its periodic images are removed by this study's own solution of Komsa and Pasquarello's model, with a Gaussian charge and a fitted dipole between layers of calculated permittivity, lined up at the far atoms. As a check, HSE06 relaxed each state again in a cell of twice the area, without that search. A layer's band edges are calculated apart, in the same functional on a k-mesh, and lined up by the potential at its inner atoms. They are the bulk material's, and lack a thin layer's confinement, though a monolayer's are those of the lone sheet. A crystal's have r²SCAN's shift from spin–orbit coupling, which nothing else has, and a glass's lie in the tails of its bands. No energy has vibrations or temperature.", "known_errors": "Against 10 measured levels of dangling bonds at Si and SiC under SiO₂, HSE06 was 0.58 eV off on average (28% of the gap). That failed our check, as it did no better between like cases than predicting no change. On Si its +1/0 levels were on average 0.31 eV too low (28%), and its 0/−1 levels 0.13 eV too high (12%). On SiC those of a C adatom over a second-layer C, which may not be the measured centre, were 2.01 eV too high (62%). Against 46 measured levels of main-group defects in bulk crystals, placed in the middle of such stacks' channels, HSE06 gave a value for 43, and was 0.13 eV off on average (7% of the gap). That missed our marks, but beat predicting no change between like cases. Against 24 measured levels of transition metals placed likewise, HSE06 was 0.18 eV off on average (13% of the gap). That passed our check. Against 9 measured levels in insulators, which are less surely assigned, HSE06 gave a value for 7, and was 0.54 eV off on average (8% of the insulator's calculated gap), mostly too low. That missed our marks, but beat predicting no change between like cases. Against 36 measured valence offsets at insulators, HSE06 was 0.73 eV off on average (36% of their size), mostly too low. That missed our marks, but beat predicting no change between like cases. HSE06's isotropic hyperfine couplings were a median of 22% from 9 measured ones. That missed our marks, but beat predicting no change between like cases. This stack's HSE06 barrier for holes from Si into amorphous SiO₂, as a mean over its interfaces, is 0.91 eV (20%) under the median of 4 laboratories' measurements. This stack's HSE06 barrier for electrons from the valence edge of Si into amorphous SiO₂, as a mean over its interfaces, is 0.33 eV (8%) under the median of 2 laboratories' measurements. A 4×4 k-mesh moved r²SCAN's formation energies of seven defects by up to 0.03 eV (about 1%) in a stack on Si that is 12 Å wide, and a Si vacancy's by 0.18 eV (about 5%) in one of 11 Å. The search for forms had one round unless the method says two, and it can miss a lower one, above all in a glass. After one round, a harder search put some charge over 0.1 eV lower in r²SCAN in 18 of 70 random defects, by 0.55 eV on average (19% of those formation energies) and up to 1.3. After two, a third round did so in 8 of 50 others, by 0.47 eV on average (23% of those formation energies) and up to 1.0. A state with fewer than two unpaired electrons had our DFT code's light search for lower electronic states, and its standard one lowered none of 180 such states. In 139 defects, VASP's r²SCAN levels on the same structures differed by 0.02 eV on average (0.8% of the first layer's HSE06 gap).", "notes": ["Other charges were tried only in r²SCAN, which gave none that HSE06 took up. This cell can't show a shallow level.", "The defect may have further levels in its own layer's wider gap, since a charge whose orbital lies in the bands of Si can't be kept on it here."], "conventions": "Edges, levels and orbitals count from each functional's own valence edge of Si, where that layer comes nearest to the defect. A formation energy has the Fermi level there, and exchanges atoms with O₂ molecules. Atoms keep their numbers in the clean stack. The near atoms' places count from the defect's centre, with z across the layers. Each is at its periodic image nearest that, so a bond may cross the cell's edge. An IAO charge is an atom's charge in our DFT code's intrinsic atomic orbitals.", "the_site_in_the_clean_stack_in_HSE06": {"atoms": [{"atom": "O209", "bonds_angstrom": ["Si 1.626", "Si 1.627"], "bond_angles_degrees": [124.2], "iao_charge": -0.93}], "distances_between_its_neighbours_angstrom": [2.88]}, "band_edges_eV": {"HSE06": {"Si": {"valence": 0.0, "conduction": 1.13}, "amorphous SiO₂": {"valence": -3.54, "conduction": 3.93}}, "HISS": {"Si": {"valence": 0.0, "conduction": 1.41}, "amorphous SiO₂": {"valence": -4.03, "conduction": 4.52}}, "TASK": {"Si": {"valence": 0.0, "conduction": 1.0}, "amorphous SiO₂": {"valence": -3.31, "conduction": 5.19}}, "r²SCAN": {"Si": {"valence": 0.0, "conduction": 0.76}, "amorphous SiO₂": {"valence": -2.96, "conduction": 3.41}}, "G₀W₀ from HSE06, in the bulk crystal, on HSE06's scale, with no like correction to the defect's levels": {"known_error": "G₀W₀'s edges aren't shown to be better than the hybrids'. It has no vertex terms or vibrations, its gap of Si is 1.41 eV, or 26% over the 1.12 measured at room temperature, and a start from r²SCAN made seven crystals' gaps 6 to 15% narrower.", "Si": {"valence": -0.55, "conduction": 0.86}}}, "lowest held charges as the Fermi level rises through the gap of Si": {"HSE06": ["0"], "HISS": ["0"], "TASK": ["0"], "r²SCAN": ["0"]}, "charge_states": [{"charge": "0", "formation_energy_eV": {"HSE06": 5.45, "HISS": 5.88, "r²SCAN": 5.6}, "in_HSE06": {"net_spin_moment_mu_B": 0, "atoms": [{"atom": "Si158", "bonds_angstrom": {"O162": 1.626, "O230": 1.63, "O206": 1.645, "Si136": 2.392}, "bond_angles_degrees": [90.4, 106.0, 107.7, 110.3, 118.7, 121.9], "iao_charge": 1.38, "iao_charge_in_the_clean_stack": 1.84}, {"atom": "Si136", "bonds_angstrom": {"O182": 1.621, "O223": 1.625, "O229": 1.645, "Si158": 2.392}, "bond_angles_degrees": [92.4, 100.6, 107.7, 108.2, 108.9, 136.3], "iao_charge": 1.39, "iao_charge_in_the_clean_stack": 1.84}], "distances_across_the_defect_angstrom": {"Si158–Si136": 2.39}, "new_bonds_angstrom": {"Si136–Si158": 2.39}, "largest_move_of_a_host_atom_angstrom": {"within 5 Å": 0.32, "beyond": 0.22}, "localised_orbitals": [{"eV": -2.42, "spin": "both", "filling": 1.0, "share_on_the_near_atoms": 0.6, "largest_shares": {"Si158": 0.16, "Si136": 0.15, "O223": 0.08, "O229": 0.06}}], "included_correction_for_periodic_images_eV": 0.0, "near_atoms_angstrom": {"Si158": [0.85, -0.32, 1.01], "Si136": [0.44, -0.33, -1.35], "O230": [0.85, 1.11, 1.8], "O162": [0.14, -1.39, 2.01], "O182": [-0.48, 0.52, -2.38], "O223": [0.12, -1.91, -1.59], "O229": [2.02, -0.07, -1.7], "O206": [2.4, -0.82, 0.75], "Si131": [0.56, 2.63, 1.38], "O165": [1.1, 2.84, -0.14], "Si141": [3.15, -0.66, -0.68], "O191": [-2.26, -2.38, -0.61], "Si156": [-0.88, -3.07, -1.09], "O178": [-1.03, 2.96, 1.5], "O167": [-0.28, -3.83, 0.21], "Si151": [-0.29, -1.75, 3.52], "O183": [-3.86, -0.34, -0.82]}}, "change of HSE06's formation energy in a cell of twice the area, eV": 0.0}], "to_add_to_HSE06's_formation_energies_eV": {"with O from amorphous SiO₂ that is in equilibrium with the element Si": -4.29}, "charges_tried_and_not_held": {"r²SCAN": {"+2": "a hole lay in the stack's own filled states, wholly or in part"}}, "agreement_of_the_functionals": {"formation_energies_of_one_sign": "1 of 1"}, "run_times": ["r²SCAN relaxation in our DFT code, 6 runs (230 to 231 atoms): 48 to 549 s each on 16 vCPUs (AMD EPYC, Intel Xeon).", "search of the defect's forms with the learned potential PET-MAD, 2 runs (230 atoms): 300 to 342 s each on 16 vCPUs (AMD EPYC).", "r²SCAN single point with a search for lower states in our DFT code, 2 runs (230 to 231 atoms): 91 to 103 s each on 16 vCPUs (AMD EPYC).", "r²SCAN rough single points on the proposed forms in our DFT code, 3 runs (230 atoms): 33 to 105 s each on 16 vCPUs (AMD EPYC, Intel Xeon 6975P-C).", "relaxations with a learned potential, and not DFT, 2 runs (230 atoms): 4 to 12 s each on one shared H100.", "HSE06 relaxation in our DFT code, 2 runs (230 to 231 atoms): 211 to 241 s each on 16 vCPUs (AMD EPYC).", "HSE06 single point with a search for lower states in our DFT code (231 atoms): 36 s on one H100.", "HSE06 single point with a search for lower states in our DFT code (230 atoms): 1,207 s on 16 vCPUs (Intel Xeon 6975P-C).", "HISS single point with a search for lower states in our DFT code, 2 runs (230 to 231 atoms): 42 to 59 s each on one H100.", "TASK single point with a search for lower states in our DFT code, 2 runs (230 to 231 atoms): 85 to 166 s each on 16 vCPUs (AMD EPYC, Intel Xeon).", "HSE06 relaxation in our DFT code (462 atoms): 34 s on one H200.", "HSE06 relaxation in our DFT code (461 atoms): 31 s on one H100."]}